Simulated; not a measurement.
{"formula": "NbRh6Sn", "space_group": "P4/mmm", "property": "optical response and colour of a metal", "method": {"name": "r²SCAN", "program": "dft", "known_error": "In our tests on 21 metals, its reflectance near 633 nm missed the measured one by 4 percentage points in the median, but by 19 to 28 in copper, TiN and AuAl₂, and in an earlier test by 38 in VN."}, "notes": ["The spectrum is that of independent particles, without local fields or spin–orbit coupling. The free electrons' damping isn't calculated, but taken as 0.1 eV. The transitions between bands are smeared by 0.1 eV, and their lifetimes, which would smooth peaks and dips, are left out.", "A reflectance is a flat surface's at normal incidence, and the colour is that of its mirror reflection in daylight. They and ε are means over polarisations. The film is free-standing and has that mean ε, and the sunlight is AM1.5G. The sphere is far smaller than the wavelength, and a value for a range is a mean over photon energy. The dip is the lowest clear local minimum from 390 to 750 nm, and its place is only rough.", "The lowest plasmon is taken as the first energy at which ε₁ rises through zero with an ε₂ under 2, or under 5 if that zero is sharp. The strongest peak of energy loss can lie far higher. Over 8 eV ε₁ often grazes zero, so the plasmon can be many eV wide, and another zero could have counted. Its energy hasn't been tested against measurement."], "structure": {"cell": {"a": 3.897, "c": 7.786}, "sites": [["Nb", "1a", 0, 0, 0], ["Rh", "1c", 0.5, 0.5, 0], ["Rh", "1d", 0.5, 0.5, 0.5], ["Rh", "4i", 0, 0.5, 0.2423], ["Sn", "1b", 0, 0, 0.5]], "relaxed_in": "r²SCAN", "starting_structure": "a guess, made by putting other elements into another crystal's structure, and relaxing or resizing it with learned potentials"}, "values": {"unscreened_plasma_energy_of_free_electrons_eV": 4.63, "least_unscreened_plasma_energy_over_polarisations_eV": 3.94, "polarisation_of_plasmon_and_onset": "across c", "lowest_plasmon_eV": 21.07, "interband_onset_eV": null, "reflectance_percent": {"450 nm": 67, "550 nm": 66, "633 nm": 62, "650 nm": 62}, "permittivity_at_633_nm": {"ε1": 5.0, "ε2": 38}, "dip_in_reflectance": {"wavelength_nm": 650, "reflectance_percent": 61}, "interband_ε2": {"0.5 eV": 60, "0.75 eV": 49, "1 eV": 55, "1.25 eV": 50, "1.5 eV": 46, "2 eV": 39, "3 eV": 22, "5 eV": 7.3}, "colour_CIELAB": {"L*": 84, "a*": -2, "b*": -1, "C*": 2}, "sunlight_absorbed_by_an_opaque_piece_percent": 34, "daylight_through_a_10_nm_film_percent": 10, "width_of_hyperbolic_range_eV": 0.0, "absorption_of_a_small_sphere_in_water_um2_per_um3": {"400 to 700 nm": 8.0, "700 to 1350 nm": 2.9}, "mean_interband_ε2_from_800_to_2500_nm": 52}, "ground_state": {"method": "r²SCAN", "program": "dft", "energy_above_hull_meV_per_atom": 0, "magnetic_order": "none"}, "notes_on_the_results": {"notes": ["The free electrons' plasma energy is 4.63 eV (4.9 across c and 3.9 along c). The plasmon is given for light polarised across c, where the crystal conducts best. That polarisation's ε₁ first rises through zero at 0.76 eV, but with an ε₂ of 46 that is too damped to count as a plasmon. The lowest zero that is sharp, or has little loss, is the plasmon at 21.07 eV.", "For light polarised across c, the ε₂ of the transitions between bands is already over 1 at 0.3 eV, the lowest energy that is looked at, so no onset is given. A clear window, in which it stays under 1 just above the plasmon, is looked for only where the plasmon lies under 5 eV.", "At 633 nm, depending on the polarisation, it reflects 63% across c and 59% along c, a contrast of 3 points by the unrounded values.", "The absorption of a small sphere of it in water has no strong, clear peak between 0.5 and 5 eV, but rises to 66 μm² per μm³ by 5 eV. The sphere's plasmon needs ε₁ near −3.5 and a small ε₂.", "From 0.49 eV to 0.75 eV, ε₁ is negative for one polarisation and positive for another, and that is the widest of several such stretches. But to count as hyperbolic it has to be larger in size than ε₂ in both, and no such range is 0.05 eV wide. Within that stretch it comes nearest at 0.70 eV, where ε is −8.9 + 48i across c and 13 + 72i along c."]}, "run_times": {"this_property": ["r²SCAN single point with independent-particle optics (8 atoms, 486 k-points, 138 bands, k·p interpolation between the k-points): 88 s on 4 vCPUs (AMD EPYC)."]}}